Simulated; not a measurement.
{"material": "amorphous Mg₀.₈Al₀.₂O₀.₆₇N₀.₂₉ on GaN", "family": "amorphous insulators on GaN and silicon carbide", "design": {"channel": "GaN", "host": "Mg", "guest": "Al", "share": 0.2, "nitrogen": 0.3}, "what": "band alignment of amorphous Mg₀.₈Al₀.₂O₀.₆₇N₀.₂₉ on GaN(0001)", "method": "The line-up is the mean of 10 stacks in r²SCAN, and the insulator's edges are the median of 6 vibrating cells in dielectric-dependent PBE0. All were quenched with the learned potential PET-MAD. The channel's edges are HSE06's, with spin–orbit coupling. The code is our DFT code, but for the channel's lattice and spin–orbit shift and the permittivity, which are VASP's. The interfaces are abrupt, with no interlayer. A stack has a gap if r²SCAN gives it over 0.3 eV at its one k-point. The others are averaged in, and the barriers are unsound if they are the majority. The optical permittivity is from r²SCAN in VASP.", "check_against_measurements": {"summary": "Barriers for holes were compared with 18 photoemission values from three groups, mostly of simple oxides on GaN. A change of insulator within one group's values was 0.63 eV off, against 1.03 eV for predicting no change, but among the metal oxides alone it was hardly better than predicting no change. Barriers for electrons failed the same check (1.6 eV off, no better than no change), and oxynitrides, the interface's own dipole and the other properties are unchecked.", "properties": {"barrier for holes": {"bar": "missed, with an error in a change of 0.63 eV, where 0.5 was allowed and predicting no change gives 1.03", "least_change_taken_as_resolved": "0.65 eV"}}, "failed": {"barrier for electrons": "an error in a change of 1.63 eV, against a bar of 0.50 and 1.60 for predicting no change"}}, "known_limit": "Against 12 measured cases on GaN and SiC, ten of this method's conduction edges were within about 0.8 eV, as often high as low. MgO's was about 3 eV too low, and that of an oxide of Al and Ti 1.5 eV too high. So a change in the barrier for electrons between insulators was no better than predicting none.", "caveats": ["By our own rule, a cell is partly crystallised if its cations' strongest Bragg peak is over half a perfect crystal's. Glassy ones have 0.15 to 0.4 of it, and some lie between.", "The hybrid's gaps of these glasses can miss those of real films by about 2 eV either way. Silica's is 9.9 eV against a measured 8.9 (Afanas'ev and Stesmans, 2000), and MgO's barriers on GaN are 2.3 eV for holes and 0.1 for electrons, against a measured 1.2 and 2.8 (Supardan and colleagues, 2019)."], "why_null": "On GaN, this method put the conduction edge about 3 eV too low for MgO, and 1.5 eV too high for an oxide of Al and Ti, so it gives no barrier for electrons for insulators like those.", "against_photoemission": "This very pair wasn't compared. In the check's MgO on GaN, the insulator's conduction edge over the channel's valence edge is 2.91 eV below one group's measured value, and the barrier for holes is 1.12 eV above one group's measured value. Nitrogen moves the valence edge, and this design may miss by another amount.", "percent_of_stacks_with_a_gap": 90.0, "channel_gap_ev": 3.154, "values": {"electron_barrier_ev": null, "hole_barrier_ev": 0.139, "insulator_gap_ev": 3.861, "density_g_cm3": 2.848, "optical_permittivity": 3.447}, "standard_errors_of_sampling": {"electron_barrier_ev": null, "hole_barrier_ev": 0.114, "insulator_gap_ev": 0.068, "density_g_cm3": 0.025, "optical_permittivity": 0.022}, "partly_crystallised_but_counted_with_the_rest": {"stacks": "0 of 10", "cells_of_the_glass": "0 of 6"}, "definitions": "The barrier for holes is the channel's valence edge less the insulator's, and that for electrons is the insulator's conduction edge less the channel's. By our own rule, the glass's valence edge passes over one filled level for every 20 anions, which in oxides usually puts it 0.2 to 0.7 eV under the highest, and with nitrogen can put it further. Its conduction edge passes over up to as many empty levels that are spread over fewer than ten atoms.", "run_times": ["r²SCAN and HSE06 on the channel's crystal in our DFT code (4 atoms): 11 s on 16 vCPUs (Intel Xeon).", "melt, quench and vibrations of the glass with PET-MAD, 6 runs (137 atoms): 3,003 to 3,242 s each on 4 vCPUs (AMD EPYC).", "r²SCAN relaxation of the glass in our DFT code, 6 runs (137 atoms): 147 to 644 s each on 16 vCPUs (Intel Xeon).", "levels of the glass in our DFT code, once with HSE06 and twice with dielectric-dependent PBE0, 6 runs (137 atoms): 400 to 563 s each on 16 vCPUs (Intel Xeon).", "melt and quench of the insulator on the channel with PET-MAD, 10 runs (321 atoms): 620 to 3,644 s each on 16 vCPUs (AMD EPYC, Intel Xeon).", "r²SCAN relaxation of the stack in our DFT code, 10 runs (411 atoms): 409 to 1,240 s each on 16 vCPUs (Intel Xeon)."]}